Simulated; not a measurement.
{"formula": "Rb2PuHCl6", "space_group": "P-1", "property": "refractive index and optical absorption", "method": {"name": "r²SCAN+rVV10 by independent particles, moved to HSE06's gap, without excitons, local fields, phonons or spin–orbit coupling", "program": "dft", "known_error": "We have no test on magnets, and in our tests on 54 other crystals with direct gaps over 1.2 eV, it missed the refractive index measured below the gap by 3% on average."}, "notes": ["Spin–orbit coupling, which is left out, splits a partly filled f shell, and may change the gap and this spectrum markedly.", "The onsets share the error of HSE06's gap. We have no test on such magnets, and in our tests on four magnetic dioxides of actinides HSE06 missed the measured gap by 0.3 eV on average.", "Coordinates of k are in the reciprocal axes of the conventional cell.", "The remaining notes are on the crystal's structure and ground state.", "A partly filled 5f shell has several states in r²SCAN, and a calculation can end in one that is up to 0.1 eV per atom above the lowest, with another gap and another ranking of the magnetic orders.", "r²SCAN puts the filled 5f levels of plutonium too high and the empty ones too low, so the real gap may be much wider than r²SCAN's, as it was by 1.5 to 2 eV in our tests of three dioxides.", "With spin–orbit coupling a gap in r²SCAN+rVV10 is usually too narrow, so it needn't be nearer the real one than the gap without.", "r²SCAN+rVV10 can choose the wrong magnetic order, or give one to a crystal that really has none."], "caution": "Some of these results are doubtful; see the notes after them.", "values": {"refractive_index_at_long_wavelengths": 1.63, "electronic_permittivity": 2.64, "refractive_index_at_589_nm": 1.64, "refractive_index_at_589_nm_by_polarisation": {"at 35° from c": 1.62, "at 58° from a": 1.64, "at 37° from a": 1.67}, "birefringence_at_long_wavelengths": 0.045, "birefringence_at_589_nm": 0.048, "abbe_number": 51, "onset_of_direct_absorption_at_1_per_μm_eV": 4.0, "onset_above_band_gap_eV": 0.35, "onset_of_direct_absorption_at_10_per_μm_eV": 6.34, "direct_absorption_at_589_nm_per_μm": 0, "efficiency_of_an_ideal_solar_cell_0.5_μm_thick_by_direct_absorption_percent": 0.1}, "structure": {"cell": {"a": 6.292, "b": 7.63, "c": 7.541, "alpha": 112.07, "beta": 101.42, "gamma": 110.36}, "sites": [["Rb", "2i", 0.4554, 0.2773, 0.6865], ["Pu", "1a", 0, 0, 0], ["H", "1g", 0, 0.5, 0.5], ["Cl", "2i", 0.1085, 0.37, 0.3705], ["Cl", "2i", 0.0833, 0.8332, 0.249], ["Cl", "2i", 0.4753, 0.2386, 0.1007]], "relaxed_in": "r²SCAN+rVV10", "starting_structure": "a calculated one from the Alexandria database"}, "ground_state": {"method": "r²SCAN+rVV10", "program": "dft", "energy_above_hull_meV_per_atom": 92, "magnetic_order": "ferromagnetic", "kind_of_order_is_decided_in_this_method": false}, "notes_on_the_results": {"notes": ["Every transition is moved up by 2.60 eV, which makes the least direct gap 3.70 eV, as in HSE06. The band gap in HSE06 is 3.65 eV, and without phonons nothing is absorbed between the two.", "The transition across r²SCAN+rVV10's least direct gap, at the zone-boundary point k = (0, 0.5, −0.5), is forbidden or nearly so: its Kane energy 2|p|²/m is under 0.01 eV. No transition at that point up to 3.0 eV higher has a mean Kane energy of 1 eV.", "Direct absorption that is under 1 per μm, but can still matter in a thick piece, begins at the least direct gap of 3.70 eV.", "Some polarisation reaches 1 per μm at 3.93 eV, but from 4.69 to 5.52 eV none does, and only at 6.04 eV do they all. The first polarisation lies at 55° from c and the last at 41° from b, 89° apart. In between, the strongest absorption falls back to 0.00 per μm, at 4.91 eV.", "Up to 11 eV, the mean ε₂, smoothed by 0.1 eV, has peaks of 1.0 at 6.7 eV, 0.72 at 7.7 eV and 3.0 at 10.0 eV.", "The shift exceeds the gap that it corrects, so the strength of the absorption near the edge is uncertain. Where that absorption is strong, the index is uncertain too, even at long wavelengths. In a magnet one shift for all transitions is crude, and those within an ion's own shell, which colour many such crystals, are missing. With Pu, spin–orbit coupling could lower the edge by anything from almost nothing to about 1.2 eV, and no value from this spectrum is corrected for that. If p, d or f levels of Pu form a band edge, spin–orbit coupling mixes them, which can brighten a weak or forbidden transition, though not one that parity forbids, and can shrink the spread between polarisations. r²SCAN+rVV10 misplaces the f levels of Pu, so the transitions from or to them are unreliable.", "A weaker band lies below the main absorption, and the onset at 1 per μm may be either's.", "The remaining notes are on the crystal's structure and ground state.", "The ground state's moments on plutonium are the spins alone, without the orbital moments that spin–orbit coupling brings. The real moments on plutonium, and their order, may be quite different, or they may vanish.", "The magnetic order is undecided, since the lowest states are too close to rank with confidence."]}, "run_times": {"this_property": ["HSE06 single point with band energies, 2 runs (10 atoms, 36 k-points, bands at 7 k-points, spin-polarised): 3.5 to 12 min each on 16 vCPUs.", "PBEsol+U single point, 2 runs (10 atoms, 12 k-points, spin-polarised): 11 to 45 s each on 4 vCPUs (Intel Xeon).", "PBEsol+U search for the lowest filling of the orbitals (10 atoms, 12 k-points, spin-polarised, light settings): 41 s on 4 vCPUs (Intel Xeon).", "r²SCAN+rVV10 single point with independent-particle optics, 2 runs (10 atoms, 150 k-points, spin-polarised): 62 s (1 k-point for the optics, 29 empty bands) and 4.3 min (64 empty bands, k·p interpolation between the k-points) on 16 vCPUs (AMD EPYC).", "Together these used 5.7 vCPU-hours."]}}